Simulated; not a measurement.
{"material": "amorphous Al₅₃Si₄₇ oxide", "family": "amorphous high-κ oxides", "design": {"base": "Al", "second": "Si", "second_percent": 47, "third": null, "third_percent": 0, "fourth": null, "fourth_percent": 0, "nitrogen": 0}, "nominal_atomic_percent": {"Al": 19.38, "O": 63.44, "Si": 17.18}, "method": "The learned potential PET-MAD-S 1.6 cooled 6 melts of about 101 atoms (starting temperature 3800 to 4300 K) at 85 to 94 K/ps, with its pressure corrected to DFT's, to 45% of their starting temperature, and then to 300 K in a few ps. r²SCAN+rVV10 then relaxed each glass's atoms and volume at 0 K. Springs kept the hot anions from pairing. So fast a quench leaves more disorder than a real glass has, and the composition may really crystallise or unmix. VASP then calculated the cells in r²SCAN+rVV10 at one k-point, without spin. A cell counts as relaxed if no force is over 0.15 eV/Å. A learned potential proposes how the ions follow a strain or a field, and directions in which it slides are pinned. That can leave one cell's modulus a fifth too high. The moduli are Voigt's averages, an upper bound. Neighbours are counted within 1.32 times the cation's usual distance to its three nearest anions, and their means are over the cations. The mean bond length averages each kind of bond's median. The formation energy is from the elements' crystals and molecules, whose runs had their own cutoff and k-meshes, with no correction. The electrons' responses are plain r²SCAN's. The spectrum is of independent electrons on a finer mesh, with the empty bands raised by HSE06's shift. Tauc's line is fitted where α is 30,000 to 200,000 per cm, and no gap is given where it ends well below the cells' lowest transitions. The index is at 633 nm, from ε∞ in a finite field, with that spectrum's dispersion.", "check_against_measurements": {"summary": "Against measurements on dense films and bulk glasses of oxides and oxynitrides, this method's mean error, and its root-mean-square error in a change, were: density 1% low and 5% (45 cases); Young's modulus 18% low and 21% (29 cases); index 1% high and 3% (34 cases); dielectric constant κ 3% low and 37% (76 cases); Tauc gap 13% low and 23% (31 cases, and 1 with no value). Over amorphous materials of all sorts, they were 1% high and 2% for 50 bond lengths, and 1% high and 13% for 53 coordination numbers. No formation energy or thermal conductivity was compared.", "properties": {"density": {"bar": "met", "least_change_taken_as_resolved": "12%"}, "Young's modulus": {"bar": "missed, with an error in a change of 21% (23% among films), against a bar of 11% and 64% for predicting no change", "least_change_taken_as_resolved": "26%"}, "refractive index": {"bar": "missed, with an error in a change of 4.1% among films, against a bar of 3.5% and 19% for predicting no change", "least_change_taken_as_resolved": "7%"}, "dielectric constant κ": {"bar": "missed, with an error in a change of 37% (45% among films), against a bar of 15% and 90% for predicting no change", "least_change_taken_as_resolved": "57%"}, "Tauc gap": {"bar": "missed, with an error in a change of 23%, against a bar of 9% and 39% for predicting no change", "least_change_taken_as_resolved": "26%"}, "mean bond length": {"bar": "missed, with an error in a change of 2.7% among films, against a bar of 2% and 22% for predicting no change", "least_change_taken_as_resolved": "4%"}, "mean coordination number": {"bar": "missed, with an error in a change of 13% (15% among films), against a bar of 10% and 69% for predicting no change", "least_change_taken_as_resolved": "17%"}}}, "density_g_per_cm3": {"mean": 2.658, "standard_error": 0.026, "cells": 6}, "youngs_modulus_gpa": {"mean": 96.414, "standard_error": 3.916, "cells": 6}, "refractive_index": {"mean": 1.576, "standard_error": 0.004, "cells": 4}, "static_dielectric_constant": {"mean": 6.163, "standard_error": 0.219, "cells": 4}, "tauc_gap_ev": {"mean": 6.347, "standard_error": 0.065, "cells": 4}, "mean_coordination": {"mean": 4.189, "standard_error": 0.017, "cells": 6}, "mean_bond_length_angstrom": {"mean": 1.719, "standard_error": 0.002, "cells": 6}, "formation_energy_ev_per_atom": {"mean": -3.051, "standard_error": 0.005, "cells": 6}, "reuss_lower_bound_on_youngs_modulus_gpa": 87.023, "neighbours": {"Al": {"O": {"number": 4.331, "median_distance_angstrom": 1.797}}, "O": {"Al": {"number": 1.327, "median_distance_angstrom": 1.797}, "Si": {"number": 1.088, "median_distance_angstrom": 1.623}}, "Si": {"O": {"number": 4.029, "median_distance_angstrom": 1.623}}}, "spectrum": {"note": "Near and below the gap it includes the defect states that so fast a quench leaves.", "photon_energy_ev": [5.3, 5.8, 6.3, 6.8, 7.3, 7.8, 8.3, 8.8, 9.3], "epsilon_2": [0.0, 0.002, 0.023, 0.077, 0.156, 0.283, 0.485, 0.708, 0.866]}, "notes_on_the_results": {"remarks": ["HSE06's highest filled and lowest empty levels at Γ, which may be a defect's, lie 5.61, 5.87, 5.78, 5.63 eV apart in the cells. It puts the six levels on each side of the gap 1.16 eV further apart, on average, than r²SCAN does.", "Tauc's line is fitted to the cells' mean r²SCAN spectrum of independent electrons, raised by that much, where α is 30,000 to 200,000 cm⁻¹. α first reaches 10,000 cm⁻¹ at 6.65 eV and 100,000 cm⁻¹ at 8.25 eV.", "The cells' own indices are 1.584, 1.565, 1.575, 1.579, and those cells' mean density is 2.693 g/cm³."]}, "run_times": ["melt and quench on the learned potential PET-MAD-S 1.6 (with VASP's single points, to correct its pressure), 6 runs (96 to 104 atoms): 4,921 to 7,424 s each on 4 vCPUs (AMD EPYC).", "r²SCAN+rVV10 relaxation in VASP, 6 runs (96 to 104 atoms): 183 to 392 s each on 16 vCPUs (AMD EPYC, Intel Xeon).", "r²SCAN response to a field in VASP, 4 runs (101 to 104 atoms): 513 to 1,303 s each on 16 vCPUs (AMD EPYC, Intel Xeon).", "r²SCAN+rVV10 force constants in VASP, 4 runs (101 to 104 atoms): 355 to 579 s each on 16 vCPUs (AMD EPYC).", "r²SCAN+rVV10 elastic constants in VASP, 6 runs (96 to 104 atoms): 469 to 1,072 s each on 16 vCPUs (AMD EPYC, Intel Xeon).", "HSE06 levels in VASP, 4 runs (101 to 104 atoms): 97 to 164 s each on 16 vCPUs (AMD EPYC, Intel Xeon).", "r²SCAN optical spectrum in VASP, 4 runs (101 to 104 atoms): 340 to 608 s each on 16 vCPUs (AMD EPYC).", "r²SCAN response to a field in VASP (again, by damped steps, as the Born charges had missed their sum rule) (104 atoms): 1,266 s on 16 vCPUs (Intel Xeon)."]}